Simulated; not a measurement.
{"formula": "CsAs2Te4", "space_group": "P1", "property": "relaxed structure and formation energy", "method": {"name": "r²SCAN+rVV10", "program": "dft"}, "notes": ["The values with spin–orbit coupling rest on a further run, with no atom moved. All the others leave it out.", "The hull is built from a list of measured and predicted phases of these elements, in the same method. Most of those were relaxed by a learned potential and then loosely by DFT, which in a few left the potential's cell as it was.", "A label such as Cs1 counts that element's sites, in the structure's order.", "The formation energy is relative to bcc Cs, grey As and trigonal Te.", "Our list of phases has no other structure of this formula, so none was compared.", "Without spin–orbit coupling, a narrow gap in r²SCAN+rVV10 of a compound of Sb, Te, Hg or Tl can be too wide as well as too narrow."], "values": {"formation_energy_eV_per_atom": -0.286, "energy_above_hull_meV_per_atom": 60, "cohesive_energy_eV_per_atom": 2.7, "band_gap_eV": 0.78, "gap_is_direct": false, "least_direct_gap_eV": 1.06, "density_g_per_cm3": 5.02, "volume_Å3_per_atom": 37.5, "magnetic_order": "none", "formation_energy_with_spin_orbit_eV_per_atom": -0.284, "band_gap_with_spin_orbit_eV": 0.72, "least_direct_gap_with_spin_orbit_eV": 0.92, "dimensions_of_bonding": 3, "is_polar": true, "nearest_neighbours_Å": {"As–Te": 2.56, "Cs–As": 3.71, "Cs–Te": 3.75}, "neighbours": {"Cs1": "9 Te at 3.76 to 4.21 Å [1 more Te at 4.81 Å]", "Cs2": "3 As (1 at 3.71, 1 at 3.86 and 1 at 4.18 Å) and 7 Te at 3.75 to 4.22 Å [2 more As at 4.76 Å]", "As1 and As2": "3 Te at 2.56 to 2.67 Å and 1 Cs at 3.71 to 3.86 Å", "As3": "4 Te (3 at 2.62 to 2.76 and 1 at 3.12 Å)", "As4": "3 Te (1 at 2.63, 1 at 2.65 and 1 at 2.67 Å) and 1 Cs at 4.18 Å", "Te1": "1 As at 2.72 Å, 1 Te at 2.89 Å (As–Te–Te 97°) and 3 Cs (1 at 3.76, 1 at 3.87 and 1 at 4.22 Å)", "Te2": "2 As at 2.65 and 2.66 Å (91° apart) and 2 Cs at 3.81 Å", "Te3": "1 As at 2.61 Å and 3 Cs (1 at 3.81, 1 at 3.91 and 1 at 3.94 Å)", "Te4 and Te6": "2 As at 2.62 to 2.67 Å (87 to 92° apart) and 1 Cs at 3.88 to 3.97 Å", "Te5": "2 As at 2.56 and 3.12 Å (78° apart) and 2 Cs at 3.90 and 4.14 Å", "Te7": "2 As at 2.67 and 2.76 Å (93° apart) and 3 Cs (1 at 3.75, 1 at 3.77 and 1 at 4.21 Å)", "Te8": "1 As at 2.64 Å, 1 Te at 2.89 Å (As–Te–Te 97°) and 1 Cs at 3.88 Å"}, "lowest_mixture_of_other_formulas": [{"formula": "Cs2Te5", "space_group": "Cmcm", "share_of_atoms": 0.5, "formation_energy_eV_per_atom": -0.686, "structure_is_from": "the Materials Project"}, {"formula": "As2Te3", "space_group": "C2/m", "share_of_atoms": 0.357, "formation_energy_eV_per_atom": -0.007, "structure_is_from": "the Materials Project"}, {"formula": "As", "share_of_atoms": 0.143}], "energy_above_that_mixture_meV_per_atom": 60}, "structure": {"cell": {"a": 7.215, "b": 7.594, "c": 10.135, "alpha": 76.72, "beta": 78.34, "gamma": 80.34}, "sites": [["Cs", "1a", 0, 0, 0], ["Cs", "1a", 0.2724, 0.3066, 0.6062], ["As", "1a", 0.0753, 0.9444, 0.48], ["As", "1a", 0.5263, 0.4588, 0.2513], ["As", "1a", 0.6717, 0.5889, 0.8827], ["As", "1a", 0.6965, 0.6517, 0.483], ["Te", "1a", 0.0205, 0.516, 0.9611], ["Te", "1a", 0.0479, 0.6877, 0.3471], ["Te", "1a", 0.2454, 0.7773, 0.6867], ["Te", "1a", 0.5036, 0.3162, 0.0398], ["Te", "1a", 0.5193, 0.7933, 0.1253], ["Te", "1a", 0.7089, 0.9309, 0.5916], ["Te", "1a", 0.7384, 0.3689, 0.692], ["Te", "1a", 0.894, 0.3449, 0.2434]], "relaxed_in": "r²SCAN+rVV10", "before_relaxation": {"source": "a calculated one from the Alexandria database", "space_group": "P1", "cell": {"a": 7.442, "b": 7.895, "c": 10.41, "alpha": 78.87, "beta": 76.4, "gamma": 78.47}, "sites": [["Cs", "1a", 0, 0, 0], ["Cs", "1a", 0.271, 0.3185, 0.5762], ["As", "1a", 0.0525, 0.9433, 0.4785], ["As", "1a", 0.5294, 0.499, 0.2213], ["As", "1a", 0.682, 0.6019, 0.8637], ["As", "1a", 0.6907, 0.6602, 0.4765], ["Te", "1a", 0.0285, 0.5285, 0.9336], ["Te", "1a", 0.0396, 0.695, 0.3376], ["Te", "1a", 0.2359, 0.7859, 0.6679], ["Te", "1a", 0.5177, 0.3438, 0.0143], ["Te", "1a", 0.522, 0.8129, 0.0912], ["Te", "1a", 0.6943, 0.9256, 0.5986], ["Te", "1a", 0.7316, 0.3827, 0.6693], ["Te", "1a", 0.8951, 0.385, 0.2109]]}}, "notes_on_the_results": {"notes": ["DFT reaches this structure both by itself and after a learned potential has taken the relaxation's first steps. No distortion of lower symmetry was looked for, except any that an order of spins or orbitals brings, so the crystal may be unstable against one.", "No moments survive from a start with parallel spins.", "The band gap is indirect, from the zone-boundary point k = (0, 0.5, 0.5) to a point near k = (0.36, 0.27, 0.66). The least direct gap lies at a point near k = (0.34, 0.22, 0.58). Here k is in the reciprocal axes of the conventional cell."], "on_the_method": {"known_error": "On compounds with a large volume per atom in our tests, it missed measured formation enthalpies by 0.06 eV per atom and volumes by 1.7% on average. Its competing phases and elements may have used any of our builds. Put on one zero, their energies agreed within 0.13 meV per atom in nine of ten, but about one magnetic run in fifty ended in another state."}}, "run_times": {"relaxation_and_ground_state": ["The learned potential PET-MAD, first guess at the structure, which DFT may not use (14 atoms): 14 s on 4 vCPUs (AMD EPYC).", "r²SCAN+rVV10 single point, 3 runs (14 atoms): from 39 s (18 k-points, spin-polarised) to 99 s (32 k-points) on 4 vCPUs, summing to 3.2 min.", "r²SCAN+rVV10 relaxation, 2 runs (14 atoms): 33 s (75 k-points, 2 steps) and 82 s (45 k-points, 15 steps) on 16 vCPUs (AMD EPYC).", "r²SCAN+rVV10 relaxation, 3 runs (14 atoms): from 53 s (12 k-points, 10 steps) to 3.5 min (45 k-points, 11 steps) on 4 vCPUs (Intel Xeon 6975P-C), summing to 6.2 min.", "r²SCAN+rVV10 single point with band energies, 3 runs (14 atoms, 48 k-points): from 65 s (bands at 66 k-points) to 4.1 min (bands at 154 k-points) on 4 vCPUs, summing to 8.0 min.", "r²SCAN+rVV10+SOC single point with band energies (14 atoms, 32 k-points, bands at 14 k-points): 4 s on one H100 GPU.", "Together these used 1.7 vCPU-hours and 4 s of an H100."]}}